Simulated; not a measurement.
{"formula": "ZrB12", "space_group": "Fm-3m", "property": "formation and cohesive energy", "units": {"formation energy": "eV per atom", "cohesive energy": "eV per atom"}, "notes": ["The measured volume is a single paper's, mostly at room temperature, and other papers' can differ from it by 1 or 2%.", "These energies are for 0 K, without zero-point motion, and without spin–orbit coupling unless their method names it.", "The starting structure is a measured one from the Crystallography Open Database, with 13 atoms in the primitive cell.", "A method without structure_from relaxed the crystal itself. Its time sums all of its runs on this crystal, with any search of magnetic orders. A method with structure_from starts from that ground state, whose runs its time leaves out, and so does one with relaxed_again_from, which then relaxes the crystal by its own method. Runs on elements and free atoms, which many crystals share, are mostly left out too. Machines differ, so like runs' times can differ severalfold. K-points are counted before symmetry."], "calculated": {"the local density approximation": [{"method": "LDA", "program": "our DFT code", "notes": ["Its PAW files were made for PBE, and in tests two programs' LDA formation energies typically differed by 0.01 eV per atom, and by 0.02 in oxides."], "values": {"formation energy": -0.229}, "volume_above_measured_percent": -4.0, "vCPU_hours": 0.033, "longest_run": "Our DFT code, LDA single point with band energies (13 atoms, 8×8×8 k-mesh, bands at 96 k-points): 8 s on 4 vCPUs (AMD EPYC)"}], "GGAs": [{"method": "BLYP", "program": "our DFT code", "values": {"formation energy": -0.206}, "volume_above_measured_percent": 1.7, "vCPU_hours": 0.032, "longest_run": "Our DFT code, BLYP relaxation (13 atoms, 7×7×7 k-mesh, 6 steps): 6 s on 4 vCPUs (AMD EPYC)"}, {"method": "PBE", "program": "our DFT code", "values": {"formation energy": -0.22}, "volume_above_measured_percent": -0.3, "vCPU_hours": 0.032, "longest_run": "Our DFT code, PBE single point with band energies (13 atoms, 432 k-points, bands at 83 k-points): 7 s on 4 vCPUs (AMD EPYC)"}, {"method": "PBEsol", "program": "our DFT code", "values": {"formation energy": -0.229}, "volume_above_measured_percent": -1.7, "vCPU_hours": 0.033, "longest_run": "Our DFT code, PBEsol relaxation (13 atoms, 7×7×7 k-mesh, 6 steps): 6 s on 4 vCPUs (AMD EPYC)"}, {"method": "revPBE", "program": "our DFT code", "values": {"formation energy": -0.216}, "volume_above_measured_percent": 1.0, "vCPU_hours": 0.032, "longest_run": "Our DFT code, revPBE single point with band energies (13 atoms, 432 k-points, bands at 83 k-points): 6 s on 4 vCPUs (AMD EPYC)"}, {"method": "RPBE", "program": "our DFT code", "values": {"formation energy": -0.215}, "volume_above_measured_percent": 1.4, "vCPU_hours": 0.031, "longest_run": "Our DFT code, RPBE relaxation (13 atoms, 7×7×7 k-mesh, 6 steps): 6 s on 4 vCPUs (AMD EPYC)"}], "GGAs with dispersion forces": [{"method": "BEEF-vdW", "program": "VASP 6.6.1", "values": {"formation energy": -0.225}, "volume_above_measured_percent": -0.2}, {"method": "optB86b-vdW", "program": "VASP 6.6.1", "values": {"formation energy": -0.237}, "volume_above_measured_percent": -0.3}, {"method": "optB88-vdW", "program": "VASP 6.6.1", "values": {"formation energy": -0.234}, "volume_above_measured_percent": 0.0}, {"method": "PBE+D3", "program": "our DFT code", "values": {"formation energy": -0.244}, "volume_above_measured_percent": -2.5, "vCPU_hours": 0.032, "longest_run": "Our DFT code, PBE+D3 single point with band energies (13 atoms, 432 k-points, bands at 96 k-points): 7 s on 4 vCPUs (AMD EPYC)"}, {"method": "rev-vdW-DF2", "program": "VASP 6.6.1", "values": {"formation energy": -0.236}, "volume_above_measured_percent": -0.6}, {"method": "revPBE+D3", "program": "our DFT code", "values": {"formation energy": -0.267}, "volume_above_measured_percent": -3.4, "vCPU_hours": 0.032, "longest_run": "Our DFT code, revPBE+D3 single point with band energies (13 atoms, 432 k-points, bands at 96 k-points): 6 s on 4 vCPUs (AMD EPYC)"}, {"method": "rVV10", "program": "VASP 6.6.1", "values": {"formation energy": -0.2}, "volume_above_measured_percent": 0.2}, {"method": "vdW-DF-cx", "program": "VASP 6.6.1", "values": {"formation energy": -0.241}, "volume_above_measured_percent": -0.3}, {"method": "vdW-DF2", "program": "VASP 6.6.1", "values": {"formation energy": -0.188}, "volume_above_measured_percent": 2.1}, {"method": "vdW-DF3-opt2", "program": "VASP 6.6.1", "values": {"formation energy": -0.238}, "volume_above_measured_percent": -1.0}], "meta-GGAs": [{"method": "LAK", "program": "VASP 6.6.1", "values": {"formation energy": -0.229}, "volume_above_measured_percent": 0.2}, {"method": "MS2", "program": "VASP 6.6.1", "values": {"formation energy": -0.253}, "volume_above_measured_percent": -1.5}, {"method": "revTPSS", "program": "VASP 6.6.1", "notes": ["In our tests this functional took one or more elements, which it isn't run on, to energies that seem too low by over 0.1 eV per atom. A compound could do the same."], "values": {"formation energy": -0.244}, "volume_above_measured_percent": -1.6}, {"method": "r²SCAN", "program": "our DFT code", "values": {"formation energy": -0.228, "cohesive energy": 6.38}, "volume_above_measured_percent": -0.6, "vCPU_hours": 0.043, "longest_run": "Our DFT code, r²SCAN single point (13 atoms, 1,024 k-points): 10 s on 4 vCPUs (Intel Xeon)", "notes_on_the_results": {"notes": ["Its formation energy is from ω-Zr (space group P6/mmm, lower in r²SCAN than its usual form) and α-rhombohedral B (space group R-3m)."]}}, {"method": "r²SCAN", "program": "VASP 6.6.1", "values": {"formation energy": -0.232, "cohesive energy": 6.36}, "volume_above_measured_percent": -0.6, "notes_on_the_results": {"notes": ["Its formation energy is from ω-Zr (space group P6/mmm, lower in r²SCAN than its usual form) and α-rhombohedral B (space group R-3m)."]}}, {"method": "r²SCAN+D3", "program": "our DFT code", "values": {"formation energy": -0.238}, "volume_above_measured_percent": -1.6, "vCPU_hours": 0.037, "longest_run": "Our DFT code, r²SCAN+D3 single point with band energies (13 atoms, 432 k-points, bands at 96 k-points): 8 s on 4 vCPUs (AMD EPYC)"}, {"method": "r²SCAN+D4", "program": "our DFT code", "values": {"formation energy": -0.236}, "volume_above_measured_percent": -1.4, "vCPU_hours": 0.037, "longest_run": "Our DFT code, r²SCAN+D4 single point with band energies (13 atoms, 432 k-points, bands at 96 k-points): 8 s on 4 vCPUs (AMD EPYC)"}, {"method": "r²SCAN+rVV10", "program": "our DFT code", "values": {"formation energy": -0.234, "cohesive energy": 6.51}, "volume_above_measured_percent": -0.9, "vCPU_hours": 0.05, "longest_run": "Our DFT code, r²SCAN+rVV10 relaxation (13 atoms, 7×7×7 k-mesh, 5 steps): 8 s on 4 vCPUs (AMD EPYC)", "notes_on_the_results": {"notes": ["Its formation energy is from ω-Zr (space group P6/mmm, lower in r²SCAN+rVV10 than its usual form) and α-rhombohedral B (space group R-3m)."]}}, {"method": "SCAN", "program": "VASP 6.6.1", "values": {"formation energy": -0.239}, "volume_above_measured_percent": -1.2}], "hybrid functionals": [{"method": "B3LYP", "program": "our DFT code", "values": {"formation energy": -0.198}, "volume_above_measured_percent": -0.1, "vCPU_hours": 0.2, "longest_run": "Our DFT code, B3LYP relaxation (13 atoms, 5×5×5 k-mesh, 4 steps): 34 s on 16 vCPUs (AMD EPYC)"}, {"method": "HSE06", "program": "our DFT code", "values": {"formation energy": -0.221}, "volume_above_measured_percent": -1.6, "vCPU_hours": 0.29, "longest_run": "Our DFT code, HSE06 relaxation (13 atoms, 5×5×5 k-mesh, 4 steps): 54 s on 16 vCPUs (AMD EPYC)"}, {"method": "HSE06+D3", "program": "our DFT code", "values": {"formation energy": -0.246}, "volume_above_measured_percent": -3.9, "vCPU_hours": 0.17, "longest_run": "Our DFT code, HSE06+D3 relaxation (13 atoms, 5×5×5 k-mesh, 5 steps): 29 s on 16 vCPUs (AMD EPYC)"}, {"method": "HSEsol", "program": "our DFT code", "values": {"formation energy": -0.225}, "volume_above_measured_percent": -2.6, "vCPU_hours": 0.2, "longest_run": "Our DFT code, HSEsol relaxation (13 atoms, 5×5×5 k-mesh, 4 steps): 35 s on 16 vCPUs (AMD EPYC)"}, {"method": "PBE0", "program": "our DFT code", "values": {"formation energy": -0.211}, "volume_above_measured_percent": -1.7, "vCPU_hours": 0.23, "longest_run": "Our DFT code, PBE0 relaxation (13 atoms, 5×5×5 k-mesh, 4 steps): 42 s on 16 vCPUs (Intel Xeon)"}, {"method": "r²SCAN0", "program": "our DFT code", "values": {"formation energy": -0.216}, "volume_above_measured_percent": -1.7, "vCPU_hours": 0.27, "longest_run": "Our DFT code, r²SCAN0 relaxation (13 atoms, 5×5×5 k-mesh, 4 steps): 50 s on 16 vCPUs (Intel Xeon)"}, {"method": "r²SCANh", "program": "our DFT code", "values": {"formation energy": -0.224}, "volume_above_measured_percent": -1.1, "vCPU_hours": 0.16, "longest_run": "Our DFT code, r²SCANh relaxation (13 atoms, 5×5×5 k-mesh, 4 steps): 26 s on 16 vCPUs (AMD EPYC)"}]}, "without_a_value": [{"methods": ["AM05 in VASP"], "why": "It gave no result. The electrons did not reach self-consistency."}, {"methods": ["OFR2 in VASP"], "why": "Our set-up doesn't run it."}]}